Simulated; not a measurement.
{"what": "The passage of one Sr atom through monolayer h-BN with a divacancy.", "series": ["Metals through monolayer h-BN with a divacancy (the metal changes)", "Sr through openings in monolayer h-BN (the opening changes)", "Sr through sheets with a divacancy (the sheet changes)"], "method": "Plane-wave PAW DFT in our DFT code, with a smooth cutoff about 510 eV, Gaussian smearing of 0.01 eV, a dipole correction and a search for lower electronic states at each minimum and top. Structures, and every value that names no other method, are from r²SCAN+rVV10 on Γ alone, at its own lattice constant. The values of HSE06+rVV10, rev-vdW-DF2, RPBE are single points at those structures, and not their own minima or saddles. HSE06's rVV10 has our DFT code's own fitted damping. RPBE has no dispersion. The periodic cell is neutral, with one guest, and the sheet free-standing, with no substrate, metal film or field. Energies are static, with no zero-point or thermal terms, and with collinear spin and no spin–orbit coupling.", "search": "The learned potential PET-MAD-S 1.6 proposed the structures: it dropped the atom on up to ten spots of each face (or of one, where they're alike) and put it at 16 random places in the sheet, all within 2.5 Å of the defect's middle, and relaxed 12 ways through, of which 1 had its minima relaxed in DFT. The minima and tops given here were then relaxed in r²SCAN+rVV10, with every atom free and the cell fixed, the tops by a climbing elastic band. The atom was also dropped into the widest channel in r²SCAN+rVV10 itself. The path is the lowest over all those hops, which may be joined through copies by symmetry. Hops that looked far lower than the highest weren't climbed. No path was tried on which the atom stays behind in place of one of the sheet's, so a lower route may exist.", "lab_check": "The barriers are unchecked, as we found no measured one for a metal's passage through a known opening. Against related measurements, mostly on supported sheets or bulk crystals, r²SCAN+rVV10 missed two of our marks. Taking a top under the free atom's energy plus 0.3 eV as passable, it gave 4 of 5 reported outcomes (3 of them inferred with DFT's help), but not the only one that was blocked, Au at bilayer silica. For K on graphene it gave a binding 46% (0.46 eV) stronger, and a height just over 7% lower, than those on graphite, against marks of 25% and 7%. It met our marks on 6 bond lengths in graphene's holes (1.2% off on average; 4 are EXAFS fits of N-doped carbon powders) and on adatoms' sites and magnetism (5 of 6 right, but not Co's site).", "known_errors": "The search can miss a lower path or minimum. A second one, with other random starts and twice the effort, moved 5 of 58 random cases' barriers by over 0.1 eV: one down by 0.4 eV (53%), and four up by 8 to 14%. Another learned potential led DFT to a barrier over 0.1 eV lower in 2 of 27 (by 4 to 5%), and to such a deeper minimum in 1 of 28 (by 7% of its binding). Cells about twice as large moved 10 barriers by 0.05 eV on average (1.5% of their mean, but 45% of the smallest), and their binding energies by up to 7%, though the cases that depend most on the k-mesh weren't among them. In 4 cases VASP, on the same structures, differed by up to 0.02 eV in the barrier (at most 8%) and up to 0.13 eV in the binding energy (29% of that one).", "definitions": "A minimum counts if the guest has pulled none of the sheet's atoms from its place and lies within 3.3 Å of the defect's axis, or else only where no other was found. A landing is the lowest such one that an atom dropped from that side relaxed into, which can lie within the sheet, or at which the proposed paths stopped at over 0.5 Å from the middle on that side, if the way from there has the same top. A barrier is the path's top over that landing, so it leaves out the energy to get away again afterwards. The binding energy is the free atom's and the empty sheet's, less that of the deepest minimum that counts, which needn't lie on the path. A height is over the sheet's middle plane, as that lies about the atom. The solid metal is fcc Sr.", "empty_sheet": {"cell": "B35N35", "unstrained_lattice_constant_A": 2.499, "faces_are_alike": true, "widest_straight_channel_radius_to_the_nuclei_A": 1.9, "buckling_A": 0.02, "cell_moment_muB": {"r²SCAN+rVV10": 0.0, "HSE06+rVV10": 0.0, "rev-vdW-DF2": 0.0, "RPBE": 0.0}, "highest_filled_and_lowest_empty_level_from_the_upper_vacuum_eV": {"r²SCAN+rVV10": [-6.04, -4.43], "HSE06+rVV10": [-6.59, -4.02]}, "about": "This is the lowest form that was found from starts near the plain cut. One whose atoms have hopped to other sites could be lower.", "largest_move_as_the_opening_relaxed_A": 0.24}, "free_atom_moment_muB": {"r²SCAN+rVV10": 0.0, "HSE06+rVV10": 0.0, "rev-vdW-DF2": 0.0, "RPBE": 0.0}, "outcome": "In r²SCAN+rVV10 the opening holds the atom 6.2 eV more tightly than the perfect sheet does, so getting away costs more than passing.", "energies": {"barrier_from_above_eV": {"r²SCAN+rVV10": 3.75, "HSE06+rVV10": 3.72, "rev-vdW-DF2": 3.68, "RPBE": 3.74}, "binding_energy_eV": {"r²SCAN+rVV10": 6.45, "HSE06+rVV10": 6.39, "rev-vdW-DF2": 6.05, "RPBE": 5.53}, "top_over_the_free_atom_eV": {"r²SCAN+rVV10": -2.7, "HSE06+rVV10": -2.67, "rev-vdW-DF2": -2.37, "RPBE": -1.79}, "deepest_minimum_over_the_solid_metal_eV": {"r²SCAN+rVV10": -4.47}, "top_over_the_solid_metal_eV": {"r²SCAN+rVV10": -0.72}, "deepest_minimum_over_an_adatom_on_the_perfect_sheet_eV": {"r²SCAN+rVV10": -6.23, "HSE06+rVV10": -6.16, "rev-vdW-DF2": -5.82, "RPBE": -5.67}, "top_over_an_adatom_on_the_perfect_sheet_eV": {"r²SCAN+rVV10": -2.47, "HSE06+rVV10": -2.43, "rev-vdW-DF2": -2.14, "RPBE": -1.93}}, "agreement": {"barrier_from_above": "The 4 functionals span 0.07 eV (2% of r²SCAN+rVV10's value), and agree on the sign.", "binding_energy": "The 4 functionals span 0.92 eV (14% of r²SCAN+rVV10's value), and agree on the sign.", "top_over_the_free_atom": "The 4 functionals span 0.91 eV (34% of r²SCAN+rVV10's value), and agree on the sign."}, "rates": {"about": "log₁₀ of the passages a second of an atom at the upper landing, by Arrhenius's law with an assumed, and not calculated, attempt frequency of 10¹³ per second. It leaves out getting away on the far side, and the atom's leaving by easier ways.", "at_100_C": {"r²SCAN+rVV10": -37.6, "HSE06+rVV10": -37.2, "rev-vdW-DF2": -36.7, "RPBE": -37.5, "spread_in_decades": 0.9}, "at_400_C": {"r²SCAN+rVV10": -15.1, "HSE06+rVV10": -14.9, "rev-vdW-DF2": -14.6, "RPBE": -15.0, "spread_in_decades": 0.5}}, "landing_from_above": {"height_A": 1.81, "nearest_neighbours_A": {"N": [2.27, 2.27], "B": [2.93, 2.93]}, "guest_hirshfeld_moment_muB": 0.0, "guest_bader_charge_e": 1.51, "largest_move_of_a_sheet_atom_A": 0.71, "cell_moment_muB": {"r²SCAN+rVV10": 0.0, "HSE06+rVV10": 0.0, "rev-vdW-DF2": 0.0, "RPBE": 0.0}, "highest_filled_and_lowest_empty_level_from_the_upper_vacuum_eV": {"r²SCAN+rVV10": [-4.14, -1.59], "HSE06+rVV10": [-4.78, -1.59]}}, "top_of_the_path": {"height_A": -0.0, "nearest_neighbours_A": {"N": [2.18, 2.18, 2.75, 2.75], "B": [2.5, 2.5, 2.65, 2.65, 2.7, 2.7]}, "guest_hirshfeld_moment_muB": 0.0, "guest_bader_charge_e": 1.44, "largest_move_of_a_sheet_atom_A": 1.18, "cell_moment_muB": {"r²SCAN+rVV10": 0.0, "HSE06+rVV10": 0.0, "rev-vdW-DF2": 0.0, "RPBE": 0.0}, "highest_filled_and_lowest_empty_level_from_the_upper_vacuum_eV": {"r²SCAN+rVV10": [-5.2, -2.38], "HSE06+rVV10": [-5.9, -2.2]}, "energy_of_bending_the_sheet_alone_eV": 2.85}, "path": {"about": "From above to below, in r²SCAN+rVV10. Energies count from the landing from above, and the images' include the smearing's entropy.", "steps": [{"minimum_eV": 0.0, "height_A": 1.81, "nearest_neighbours_A": {"N": [2.27, 2.27], "B": [2.93, 2.93]}}, {"hop": "climbed", "top_eV": 3.75, "images_height_A": [1.81, 1.74, 1.68, 1.07, -0.0, -1.15, -1.67, -1.74, -1.81], "images_eV": [0.0, 0.09, 0.3, 1.91, 3.75, 1.7, 0.38, 0.09, 0.0], "images_cell_moment_muB": [0, 0, 0, 0, 0, 0, 0, 0, 0]}, {"minimum_eV": 0.0, "height_A": -1.81, "nearest_neighbours_A": {"N": [2.27, 2.27], "B": [2.93, 2.93]}}], "crosses_this_far_from_the_axis_A": 0.6}, "structures": {"about": "Cartesian positions in Å, from r²SCAN+rVV10, of the guest and of 24 of the sheet's atoms about its way.", "cell": [[14.996, 0.0, 0.0], [-7.498, 12.987, 0.0], [0.0, 0.0, 14.0]], "empty": ["B -1.95 2.53 0.00", "N -0.71 1.88 0.00", "N -1.90 3.98 0.00", "B 1.90 -3.95 0.00", "B 0.79 -1.63 0.00", "N 1.93 -2.51 0.00", "B 1.81 0.13 0.00", "N 3.14 -0.41 0.00", "B 0.60 2.41 0.00", "N 1.81 1.63 0.00", "B -0.63 4.66 0.00", "N 0.61 3.90 0.00", "B 3.19 -1.84 0.00", "B 4.37 0.33 0.00", "B 3.07 2.43 0.00", "N -4.39 -0.34 0.00", "B -4.35 -1.78 0.00", "N -3.07 -2.48 0.00", "B -3.17 0.42 0.00", "N -1.98 -0.32 -0.01", "N -3.20 1.85 0.00", "B -0.57 -3.87 0.00", "B -1.79 -1.72 0.00", "N -0.51 -2.38 0.00"], "landing_from_above": ["Sr -0.30 0.16 2.07", "B -1.86 2.55 0.42", "N -0.62 1.94 0.70", "N -1.89 3.98 0.11", "B 1.89 -3.96 -0.09", "B 0.73 -1.70 0.05", "N 1.90 -2.51 -0.08", "B 1.83 0.22 0.05", "N 3.13 -0.39 -0.08", "B 0.57 2.52 0.28", "N 1.81 1.69 0.15", "B -0.63 4.68 0.00", "N 0.63 3.96 0.00", "B 3.17 -1.83 -0.13", "B 4.37 0.35 -0.09", "B 3.08 2.46 0.03", "N -4.39 -0.36 0.09", "B -4.37 -1.79 -0.02", "N -3.12 -2.52 -0.01", "B -3.14 0.34 0.41", "N -1.99 -0.43 0.69", "N -3.14 1.81 0.41", "B -0.59 -3.90 0.03", "B -1.90 -1.75 0.27", "N -0.56 -2.41 0.15"], "top_of_the_path": ["Sr -0.55 0.32 0.00", "B -1.88 2.62 0.47", "N -0.71 2.16 1.15", "N -1.89 4.02 0.12", "B 1.90 -3.99 -0.21", "B 0.76 -1.80 -0.24", "N 1.94 -2.55 -0.17", "B 1.94 0.24 0.23", "N 3.18 -0.40 0.16", "B 0.54 2.63 0.70", "N 1.79 1.71 0.42", "B -0.63 4.72 0.16", "N 0.63 4.01 0.29", "B 3.19 -1.84 0.00", "B 4.41 0.35 0.21", "B 3.08 2.48 0.28", "N -4.43 -0.38 -0.12", "B -4.40 -1.82 -0.16", "N -3.16 -2.55 -0.29", "B -3.21 0.32 -0.47", "N -2.23 -0.47 -1.15", "N -3.05 1.76 0.00", "B -0.61 -3.90 -0.28", "B -2.00 -1.78 -0.71", "N -0.59 -2.40 -0.42"]}, "run_times": ["relaxation with r²SCAN+rVV10 in our DFT code (2 atoms): 4 s on 8 vCPUs (AMD EPYC).", "starting structures, relaxed by the learned potential PET-MAD-S 1.6 (70 atoms): 67 s on 4 vCPUs (AMD EPYC).", "r²SCAN+rVV10 relaxations in our DFT code, with searches for lower electronic states, 21 runs (70 to 71 atoms): 45 to 527 s each on 16 vCPUs (AMD EPYC, Intel Xeon).", "a search for resting places and paths, by the learned potential PET-MAD-S 1.6 (71 atoms): 390 s on 8 vCPUs (Intel Xeon).", "r²SCAN+rVV10 climbing elastic band in our DFT code, with a search for lower electronic states at its top (71 atoms): 389 s on 16 vCPUs (Intel Xeon).", "single points in our DFT code, with searches for lower electronic states, by r²SCAN+rVV10, rev-vdW-DF2, RPBE, 4 runs (1 to 71 atoms): 69 to 155 s each on 16 vCPUs (AMD EPYC, Intel Xeon).", "HSE06+rVV10 single point in our DFT code, started from r²SCAN+rVV10's, with searches for lower electronic states, 4 runs (1 to 71 atoms): 14 to 25 s each on one H200.", "single points in our DFT code, with searches for lower electronic states, by r²SCAN+rVV10 (70 atoms): 116 s on 16 vCPUs (Intel Xeon).", "r²SCAN+rVV10 relaxation of the solid metal in our DFT code (1 atoms): 63 s on 8 vCPUs (AMD EPYC)."]}